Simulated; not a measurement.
{"film": "amorphous In–Ga–Zn oxide (In:Ga:Zn = 1:1:4)", "defect": "one H in an oxygen vacancy", "method": "Plane-wave PAW DFT in VASP 6.6.1, with the potentials In_d, Ga_d_GW, Zn, O and H, at 450 eV, in a periodic amorphous cell of about 72 metal atoms, made self-consistent at the one k-point (¼, ¼, ¼). Each run begins with a rough one in PBEsol, which in a charged cell gives a BRMIX warning, as it starts from neutral atoms. Every run is a single point at a structure that r²SCAN relaxed in our DFT code, in a cell that a learned potential had quenched. A defect's structure is a minimum from a search about one site. It needn't be the lowest there, nor its charge the stable one. The cell has one defect for about 100 O, and a uniform background cancels any charge. Its O are matched to the perfect film's by the least movement, which also names any vacant site, and a distance from the defect is from the nearest of that site and its H. r²SCAN and LAK are meta-GGAs, and HSE06 is a screened hybrid. A quadrupole coupling, as NMR sees it, is C_Q = eQV_zz/h, where V_zz is the largest principal value in size of the electric field gradient at the nucleus, with the atoms at rest and no spin. η is that tensor's asymmetry, from 0 to 1, and near 1 the sign of C_Q means little. Q is 2.85783 for ²H, −25.58 for ¹⁷O, 772 for ¹¹⁵In, 107 for ⁷¹Ga and 122 for ⁶⁷Zn, in mb (Pyykkö, Mol. Phys. 116, 1328, 2018), the last good to 8%. The cores are frozen, so their polarisation is left out. The atoms described are any H, any hydroxyl's O, the nearest metal to any H on metal and, where electrons are trapped, the nearby metal or pair of metals whose spheres gain most s electrons in r²SCAN. Beside an H, those must also match the metals that hold the electrons in our DFT code. If that leaves no O or no metal, the most changed one is added, which is that within 4 Å whose 1s level the defect moves most, up or down. In, Ga and Zn count as bonded to O within 2.65, 2.35 and 2.5 Å, and to H within 2.45, 2.2 and 2.25, and H to O within 1.3.", "film's_making": "The film is modelled by 6 cubic, periodic and stoichiometric cells of 156 atoms, with no surface and no hydrogen of their own. A learned potential cooled each from a melt, at 10 K/ps from 1,900 to 700 K, at no pressure. 2 more of this film's cells were dropped for beginning to crystallise. r²SCAN relaxed the cells to zero pressure, though a cube keeps a shear stress of about 1 GPa, and aged them: it put a vacancy (neutral, and +2) or a proton at each O, or a hydride beside each metal atom, relaxed, undid that and relaxed again, and kept any form that was over 0.04 eV lower with no O–O or metal–metal bond. A wider search can still find lower ones. A sputtered or ALD film isn't made so, and its structure may differ.", "known_errors": "Against PySCF's r²SCAN with all electrons in 11 small molecules, the gradients at In, Ga and Zn were on average 10 to 12% too small with the usual potentials, and 2 to 4% with semicore ones, which free the next s and p shells. With either they were about 4% too small at O, and 3% too large at H. In four cells of amorphous InGaZnO₄, semicore potentials raised In's by 10%, Ga's by 9% and Zn's by 4%. No value here is corrected for that. In five defects' cells with the usual potentials, a cutoff of 600 eV or four k-points moved an element's in r²SCAN by under 1% on average. No larger cell was tried, and no second code has repeated a film.", "lab_check": "Against seven measured couplings of Zn, Ga and O in crystalline oxides and hydroxides, r²SCAN's median miss was 20%, which misses our bar of 15%, LAK's 20% and HSE06's 18%. r²SCAN's were 20 to 26% too small at three Ga, 43% at the one Zn, and up to 17% too large at three O. With semicore potentials, which we tried afterwards, its median miss was 18%. We found none at In or H, or in a film.", "series": "Quadrupole couplings: single H atoms in oxygen vacancies in amorphous In–Ga–Zn oxide (In:Ga:Zn = 1:1:4)", "cell": {"name": "cell 2, site 146", "atoms_with_no_defect": "In12 Ga12 Zn48 O84", "side_Å": 12.43, "film's_density_g/cm³": 5.7}, "charge": "+1", "hydrogen_is": "H on metal", "metals_about_the_vacant_site_in_the_perfect_film": "InGaZn", "atoms_within_4_Å_of_the_defect_or_described_below,_by_their_numbers_in_this_cell,_xyz_in_Å": "the vacant site: -0.01 0.09 0.88; H 155: 0.00 0.00 0.00; In 5: 1.35 -0.99 0.65; Zn 33: 0.47 1.64 -0.96; O 128: 1.17 0.25 2.55; Ga 20: -0.20 1.26 3.15; O 130: -1.53 1.91 -0.87; O 122: 1.71 0.53 -1.98; O 136: -0.99 2.53 2.06; O 115: 1.13 -2.55 -0.88; Zn 49: -0.81 -2.64 -1.02; O 135: -3.03 -0.06 1.07; O 141: 1.42 2.80 0.36; In 11: -2.35 0.40 -2.05; O 109: -1.43 -2.73 1.10; In 9: -2.35 -1.36 2.49; O 123: 1.50 -2.37 2.25; O 99: -1.69 -1.54 -2.37; O 117: 3.26 -0.05 0.48; Zn 24: 2.89 1.75 1.21; O 127: -1.73 0.46 3.81; In 10: -2.94 2.02 1.11; Zn 54: 1.13 -1.35 3.89; Ga 16: 0.13 3.76 1.29; Ga 18: 0.95 0.34 -3.63; O 72: -0.96 -2.01 3.91; Zn 61: 3.51 -0.15 -1.53; Zn 37: 0.01 -3.67 2.07; O 145: -0.75 1.18 -3.72", "nuclei": [{"nucleus": "²H of atom 155", "is": "an H on metal", "neighbours_(and_how_many_O_each_metal_has)": "In at 1.80 Å (4 O), Zn at 1.95 Å (4 O); nearest O at 2.60 and 2.67 Å", "C_Q_MHz": {"r²SCAN": 0.048, "LAK": 0.05, "HSE06": 0.049}, "η": {"r²SCAN": 0.31, "LAK": 0.3, "HSE06": 0.34}}, {"nucleus": "¹⁷O of atom 136", "is": "the most changed O within 4 Å", "neighbours_(and_how_many_O_each_metal_has)": "Ga at 1.83 Å (4 O), Ga at 1.85 Å (4 O), In at 2.23 Å (6 O)", "from_the_defect_Å": 2.88, "in_the_perfect_film": "Ga at 1.82 Å (4 O), Ga at 1.87 Å (4 O), In at 2.25 Å (6 O)", "moved_from_there_Å": 0.06, "in_the_perfect_film_in_r²SCAN": {"C_Q_MHz": 5.39, "η": 0.27}, "C_Q_MHz": {"r²SCAN": 5.55, "LAK": 5.19, "HSE06": 5.79}, "η": {"r²SCAN": 0.09, "LAK": 0.09, "HSE06": 0.09}}, {"nucleus": "¹¹⁵In of atom 5", "is": "the nearest metal to an H on metal", "neighbours": "O at 2.11, 2.14, 2.20 and 2.28 Å; H at 1.80 Å; nearest metal Zn at 3.19 Å", "from_the_defect_Å": 1.76, "in_the_perfect_film": "O at 2.09, 2.13, 2.17, 2.17, 2.35 and 2.41 Å; nearest metal Zn at 2.96 Å", "moved_from_there_Å": 0.36, "in_the_perfect_film_in_r²SCAN": {"C_Q_MHz": -114, "η": 0.8}, "C_Q_MHz": {"r²SCAN": -222, "LAK": -222, "HSE06": -232}, "η": {"r²SCAN": 0.49, "LAK": 0.48, "HSE06": 0.5}}], "other_atoms_within_4_Å": {"columns": "the atom (and its neighbours), its distance from the defect in Å, C_Q in MHz in the perfect film in r²SCAN, the same here in r²SCAN, LAK and HSE06, and η here in r²SCAN", "rows": ["Zn 33 (4 O and 1 H, was 5 O) 1.95 9.5 -14.8 -15.0 -15.4 0.89", "O 128 (InGaZn, was Ga2Zn) 2.05 -3.62 -3.36 -3.20 -3.53 0.84", "Ga 20 (4 O) 2.56 20.7 -22.3 -22.3 -23.4 0.72", "O 130 (In2Zn2) 2.60 3.19 3.19 3.03 3.30 0.82", "O 122 (GaZn2, was InGaZn2) 2.67 3.86 5.08 4.77 5.24 0.40", "O 115 (InZn3) 2.93 2.57 2.51 2.39 2.61 0.91", "Zn 49 (4 O) 2.95 27.5 26.0 26.6 26.4 0.23", "O 135 (In2Zn) 3.03 4.01 4.08 3.73 4.34 0.37", "O 141 (GaZn3) 3.11 -2.78 -2.29 -2.22 -2.38 0.49", "In 11 (5 O) 3.14 -211 246 243 260 0.83", "O 109 (InZn3) 3.17 0.83 0.58 0.48 0.67 0.33", "In 9 (5 O) 3.19 -258 -298 -296 -316 0.30", "O 123 (InGaZn2) 3.20 2.24 2.15 2.09 2.26 0.74", "O 99 (InZn2, was In2Zn2) 3.30 3.76 4.56 4.33 4.71 0.26", "O 117 (InZn3) 3.30 -1.35 1.31 1.27 1.35 0.90", "Zn 24 (4 O) 3.35 22.9 -16.5 -16.8 -17.0 0.93", "O 127 (InGaZn2) 3.41 -3.37 -2.78 -2.75 -2.85 0.42", "In 10 (6 O) 3.52 -164 -207 -206 -218 0.66", "Zn 54 (5 O) 3.52 -11.5 22.8 23.3 23.0 0.95", "Ga 16 (4 O) 3.70 11.7 8.3 8.3 8.6 0.26", "Ga 18 (4 O) 3.76 -9.4 15.8 15.8 16.6 0.44", "O 72 (InZn3) 3.81 -2.56 -2.49 -2.38 -2.61 0.92", "Zn 61 (4 O) 3.84 19.2 12.0 12.2 12.3 0.78", "Zn 37 (4 O) 3.95 10.1 11.4 11.6 11.7 0.82", "O 145 (InGa2Zn) 3.97 -2.70 -2.91 -2.81 -3.00 0.91"]}, "run_times": ["r²SCAN ground state, with core levels and field gradients, in VASP, 2 runs (156 atoms): 422 to 633 s each on 16 vCPUs (AMD EPYC, Intel Xeon).", "LAK ground state, with core levels and field gradients, in VASP (156 atoms): 489 s on 16 vCPUs (Intel Xeon).", "HSE06 ground state, with core levels and field gradients, in VASP (156 atoms): 2,958 s on 16 vCPUs (AMD EPYC)."]}